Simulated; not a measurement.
{"series": "CH3N(CH2)CH3* → CH3N(CH)CH3* + H*, on the clean faces of conductors", "what_changes": "the face", "about": "These values are gathered from the members' own records, and the series may have further members that aren't given here. A pair of members is compared in the methods that have both. The methods disagree on it if two put it in opposite orders, each by more than any stated margin, and it's otherwise too close to tell if one is within that margin. Signs are counted likewise. A percentage is null where the mean size is within the margin. Agreement between methods doesn't show that they're right.", "quantities": [{"quantity": "the reaction's energy, in eV", "methods_and_checks": ["Plane-wave PAW DFT. rev-vdW-DF2 made the structures and vibrations, from starts that learned potentials proposed, and r²SCAN+rVV10, optB88-vdW and RPBE are single points on those structures. optB88-vdW is close kin to rev-vdW-DF2, so their agreement shows little, and RPBE has no dispersion, so it binds large fragments too weakly. A star marks what is adsorbed. Each fragment is alone in its cell on a clean face, where a film that grows is crowded and rough. Energies are electronic, with no zero-point energy unless they say so. Against 9 binding energies of H, O and small molecules on Ru, Rh and Ir, derived from measurements, the mean absolute error was 0.33 eV (29% of the mean size) in rev-vdW-DF2, 0.49 (43%) in r²SCAN+rVV10, 0.33 (29%) in optB88-vdW and 0.29 (25%) in RPBE. In rev-vdW-DF2, all of them were too strong. RPBE's error is mostly that of NH₃ and two alkanes, which it binds too weakly or not at all. In rev-vdW-DF2, 7 differences between them of over 0.2 eV (0.61 on average) were 25% off, and 100% had the right sign. So rev-vdW-DF2 missed our pass mark (0.2 eV and 25%, with differences under 50% off and 85% right in sign). Trends between faces are barely tested. No measured case had a halogen, a precursor or a large ligand, or was on Mo or a compound."], "members": [{"member": "Al₃Ti(110)", "rev-vdW-DF2": 0.63, "r²SCAN+rVV10": 0.66, "optB88-vdW": 0.65, "RPBE": 0.89}, {"member": "Co(0001)", "rev-vdW-DF2": -0.05, "r²SCAN+rVV10": 0.03, "optB88-vdW": 0.02, "RPBE": 0.02}, {"member": "CoAl(110)", "rev-vdW-DF2": -0.31, "r²SCAN+rVV10": -0.28, "optB88-vdW": -0.29, "RPBE": -0.29}, {"member": "Cu(111)", "rev-vdW-DF2": 0.52, "r²SCAN+rVV10": 0.35, "optB88-vdW": 0.61, "RPBE": 0.58}, {"member": "D0₂₃-ZrAl₃(110)", "rev-vdW-DF2": 0.83, "r²SCAN+rVV10": 0.88, "optB88-vdW": 0.84, "RPBE": 0.97}, {"member": "Ir(111)", "rev-vdW-DF2": -0.26, "r²SCAN+rVV10": -0.34, "optB88-vdW": -0.18, "RPBE": -0.19}, {"member": "NiAl(110)", "rev-vdW-DF2": 0.22, "r²SCAN+rVV10": 0.13, "optB88-vdW": 0.25, "RPBE": 0.37}, {"member": "Rh(111)", "rev-vdW-DF2": -0.2, "r²SCAN+rVV10": -0.27, "optB88-vdW": -0.08, "RPBE": -0.09}, {"member": "RhAl(110)", "rev-vdW-DF2": 0.15, "r²SCAN+rVV10": 0.1, "optB88-vdW": 0.24, "RPBE": -0.1}, {"member": "Ru(0001)", "rev-vdW-DF2": -0.25, "r²SCAN+rVV10": -0.26, "optB88-vdW": -0.21, "RPBE": -0.22}, {"member": "RuAl(110)", "rev-vdW-DF2": -0.35, "r²SCAN+rVV10": -0.41, "optB88-vdW": -0.34, "RPBE": -0.29}, {"member": "W(110)", "rev-vdW-DF2": -0.5, "r²SCAN+rVV10": -0.6, "optB88-vdW": -0.43, "RPBE": -0.47}, {"member": "δ-Ni₂Si(100)", "rev-vdW-DF2": 0.47, "r²SCAN+rVV10": 0.5, "optB88-vdW": 0.49, "RPBE": 0.2}, {"member": "θ-CuAl₂(101)", "rev-vdW-DF2": 0.51, "r²SCAN+rVV10": 0.44, "optB88-vdW": 0.55, "RPBE": 0.63}], "agreement": {"margin": 0.05, "all methods but RPBE": {"on_each_member's_sign": {"agree": 13, "disagree": 0, "too_close_to_tell": 1}, "on_each_pair's_order": {"agree": 80, "disagree": 4, "too_close_to_tell": 7}}, "all methods": {"on_each_member's_sign": {"agree": 12, "disagree": 1, "too_close_to_tell": 1}, "on_each_pair's_order": {"agree": 77, "disagree": 6, "too_close_to_tell": 8}}, "r²SCAN+rVV10 against rev-vdW-DF2": {"on_each_member's_sign": {"agree": 13, "disagree": 0, "too_close_to_tell": 1}, "on_each_pair's_order": {"agree": 81, "disagree": 0, "too_close_to_tell": 10}, "mean_difference": -0.0343, "mean_absolute_difference_as_percent_of_the_mean_size": 17.5, "mean_absolute_difference_in_changes_between_members_as_percent_of_their_mean_size": 16.2}, "optB88-vdW against rev-vdW-DF2": {"on_each_member's_sign": {"agree": 13, "disagree": 0, "too_close_to_tell": 1}, "on_each_pair's_order": {"agree": 82, "disagree": 0, "too_close_to_tell": 9}, "mean_difference": 0.0507, "mean_absolute_difference_as_percent_of_the_mean_size": 13.5, "mean_absolute_difference_in_changes_between_members_as_percent_of_their_mean_size": 8.1}, "RPBE against rev-vdW-DF2": {"on_each_member's_sign": {"agree": 12, "disagree": 1, "too_close_to_tell": 1}, "on_each_pair's_order": {"agree": 81, "disagree": 2, "too_close_to_tell": 8}, "mean_difference": 0.0429, "mean_absolute_difference_as_percent_of_the_mean_size": 31.2, "mean_absolute_difference_in_changes_between_members_as_percent_of_their_mean_size": 29.2}}}, {"quantity": "the barrier, as the rise from the reactants to the highest of them, the top and the products, in eV", "methods_and_checks": ["Plane-wave PAW DFT. rev-vdW-DF2 made the structures and vibrations, from starts that learned potentials proposed, and r²SCAN+rVV10, optB88-vdW and RPBE are single points on those structures. optB88-vdW is close kin to rev-vdW-DF2, so their agreement shows little, and RPBE has no dispersion, so it binds large fragments too weakly. A star marks what is adsorbed. Each fragment is alone in its cell on a clean face, where a film that grows is crowded and rough. Energies are electronic, with no zero-point energy unless they say so. Against 15 barriers of small molecules on Ru, Rh, Ir and NiAl, derived from measurements (three are those of functionals that match molecular beams, one of them RPBE), the mean absolute error was 0.41 eV (46% of the mean size) in rev-vdW-DF2, 0.50 (55%) in r²SCAN+rVV10, 0.35 (39%) in optB88-vdW and 0.16 (18%) in RPBE. On average rev-vdW-DF2 put the 7 from the gas 0.56 eV (77%) too low, the 5 splittings on the surface 0.29 eV (31%) too low and the 3 recombinations 0.28 eV (22%) too high. In rev-vdW-DF2, 29 differences between them of over 0.2 eV (0.87 on average) were 58% off, and 86% had the right sign. So rev-vdW-DF2 missed our pass mark (0.2 eV and 25%, with differences under 50% off and 85% right in sign). RPBE met it. Trends between faces are barely tested. No measured case had a halogen, a precursor or a large ligand, or was on Mo or a silicide."], "members": [{"member": "Al₃Ti(110)", "rev-vdW-DF2": 0.97, "r²SCAN+rVV10": 1.02, "optB88-vdW": 1.04, "RPBE": 1.24}, {"member": "Co(0001)", "rev-vdW-DF2": 0.54, "r²SCAN+rVV10": 0.69, "optB88-vdW": 0.61, "RPBE": 0.65}, {"member": "CoAl(110)", "rev-vdW-DF2": 0.23, "r²SCAN+rVV10": 0.25, "optB88-vdW": 0.26, "RPBE": 0.26}, {"member": "Cu(111)", "rev-vdW-DF2": 1.09, "r²SCAN+rVV10": 1.0, "optB88-vdW": 1.16, "RPBE": 1.09}, {"member": "D0₂₃-ZrAl₃(110)", "rev-vdW-DF2": 1.35, "r²SCAN+rVV10": 1.47, "optB88-vdW": 1.42, "RPBE": 1.6}, {"member": "Ir(111)", "rev-vdW-DF2": 0.42, "r²SCAN+rVV10": 0.35, "optB88-vdW": 0.54, "RPBE": 0.51}, {"member": "NiAl(110)", "rev-vdW-DF2": 0.7, "r²SCAN+rVV10": 0.66, "optB88-vdW": 0.74, "RPBE": 0.85}, {"member": "Rh(111)", "rev-vdW-DF2": 0.4, "r²SCAN+rVV10": 0.36, "optB88-vdW": 0.52, "RPBE": 0.52}, {"member": "RhAl(110)", "rev-vdW-DF2": 0.68, "r²SCAN+rVV10": 0.69, "optB88-vdW": 0.8, "RPBE": 0.74}, {"member": "Ru(0001)", "rev-vdW-DF2": 0.34, "r²SCAN+rVV10": 0.36, "optB88-vdW": 0.38, "RPBE": 0.36}, {"member": "RuAl(110)", "rev-vdW-DF2": 0.22, "r²SCAN+rVV10": 0.22, "optB88-vdW": 0.27, "RPBE": 0.25}, {"member": "W(110)", "rev-vdW-DF2": 0.51, "r²SCAN+rVV10": 0.52, "optB88-vdW": 0.59, "RPBE": 0.56}, {"member": "δ-Ni₂Si(100)", "rev-vdW-DF2": 0.82, "r²SCAN+rVV10": 0.8, "optB88-vdW": 0.9, "RPBE": 0.94}, {"member": "θ-CuAl₂(101)", "rev-vdW-DF2": 1.12, "r²SCAN+rVV10": 1.16, "optB88-vdW": 1.14, "RPBE": 0.95}], "agreement": {"margin": 0.05, "all methods but RPBE": {"on_each_member's_sign": {"agree": 14, "disagree": 0}, "on_each_pair's_order": {"agree": 80, "disagree": 0, "too_close_to_tell": 11}}, "all methods": {"on_each_member's_sign": {"agree": 14, "disagree": 0}, "on_each_pair's_order": {"agree": 77, "disagree": 4, "too_close_to_tell": 10}}, "r²SCAN+rVV10 against rev-vdW-DF2": {"on_each_member's_sign": {"agree": 14, "disagree": 0}, "on_each_pair's_order": {"agree": 81, "disagree": 0, "too_close_to_tell": 10}, "mean_difference": 0.0114, "mean_absolute_difference_as_percent_of_the_mean_size": 7.2, "mean_absolute_difference_in_changes_between_members_as_percent_of_their_mean_size": 18.0}, "optB88-vdW against rev-vdW-DF2": {"on_each_member's_sign": {"agree": 14, "disagree": 0}, "on_each_pair's_order": {"agree": 85, "disagree": 0, "too_close_to_tell": 6}, "mean_difference": 0.07, "mean_absolute_difference_as_percent_of_the_mean_size": 10.4, "mean_absolute_difference_in_changes_between_members_as_percent_of_their_mean_size": 9.1}, "RPBE against rev-vdW-DF2": {"on_each_member's_sign": {"agree": 14, "disagree": 0}, "on_each_pair's_order": {"agree": 81, "disagree": 2, "too_close_to_tell": 8}, "mean_difference": 0.0807, "mean_absolute_difference_as_percent_of_the_mean_size": 15.7, "mean_absolute_difference_in_changes_between_members_as_percent_of_their_mean_size": 28.8}}}]}